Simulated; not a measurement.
{"formula": "InRhIrO6", "space_group": "P-31c", "property": "Mössbauer parameters", "of": {"nucleus": "193Ir"}, "method": {"name": "r²SCAN", "program": "dft", "known_error": "These runs use the DFT code's usual PAW data, as the ground state did."}, "notes": ["The hyperfine field rests on the calculated magnetic order, leaves out its orbital and dipolar parts, which can be as large, and isn't given as a value. It has hardly been tested at this nucleus, and may be several times off.", "Spin–orbit coupling is left out, which can move the gradients at and beside In and Ir. In our tests it moved some heavy elements' by next to nothing, and Bi's in Bi₂Se₃ by over half.", "The gradients are those of the magnetic state, whose order, uneven filling of the orbitals or slight distortion can give a site a gradient or an asymmetry that the structure's symmetry forbids.", "The gradient at Ir depends on how its open d shell is filled, which spin–orbit coupling, left out here, can change. In our tests on four salts of Fe with nearly degenerate d orbitals, the splittings were mostly 1.6 to 3 times too large.", "The remaining notes are on the crystal's structure and ground state.", "Without a U, r²SCAN can turn an insulating oxide or halide with moments into a metal.", "The magnetic orders were compared without spin–orbit coupling, which is strong on Rh and Ir, and can change which is lowest.", "r²SCAN can give a metal moments that are too large, or that the real one lacks, and can choose the wrong order."], "caution": "The crystal's structure or ground state is in some doubt; see the notes after the results.", "values": {"sites": {"Ir": {"isomer_shift_mm_per_s": 0.1, "quadrupole_splitting_mm_per_s": 1.29, "Vzz_1e21_V_per_m2": 8.4, "asymmetry": 0, "Vzz_axis": "along c", "contact_hyperfine_field_T": null}}}, "structure": {"cell": {"a": 5.118, "c": 9.149}, "sites": [["In", "2b", 0, 0, 0], ["Rh", "2c", "1/3", "2/3", 0.25], ["Ir", "2d", "2/3", "1/3", 0.25], ["O", "12i", 0.0057, 0.3571, 0.6332]], "relaxed_in": "r²SCAN", "starting_structure": "a calculated one from the Alexandria database"}, "ground_state": {"method": "r²SCAN", "program": "dft", "energy_above_hull_meV_per_atom": 100, "magnetic_order": "ferromagnetic", "kind_of_order_is_decided_in_this_method": false}, "notes_on_the_results": {"notes": ["The parameters are for atoms at rest. Velocities are for the γ ray of 73 keV. The splitting has the sign of eQVzz, for the ground level's tabulated quadrupole moment Q of +751 mb (Stone, IAEA, INDC(NDS)-0833, 2021).", "At Ir the calculation gives a contact hyperfine field of −59.8 T, counted as positive along the crystal's net spin moment.", "By Löwdin's projections in the DFT code, Ir's d orbitals hold 6.73 electrons, and dxy + dx²−y² − (dxz + dyz)/2 − dz² is +0.02, with z along the axis of Vzz. These counts move charge from anions to cations, so they compare only between sites with like neighbours, and to about 0.03 electron. A positive imbalance makes Vzz more positive, but uneven p orbitals, which aren't counted, often outweigh it.", "The isomer shift is against Ir metal, from the density at the nucleus by a straight line that is fitted to the measured shifts of 7 sites. So few sites make the known error itself unsure, and five of them are complex ions, which we calculated in salts of our own choice.", "The remaining notes are on the crystal's structure and ground state.", "The magnetic order is undecided, since the lowest states are too close to rank with confidence.", "The Rh and Ir ions lie on a symmetry axis and, by a rough count from the net moment, may have their d level partly filled, and no run started from a Jahn–Teller distortion that alternates from ion to ion. So r²SCAN could have missed a gap that needs such a distortion, or an order of the orbitals or charges."]}, "run_times": {"this_property": ["r²SCAN single point with electric field gradients (18 atoms, 1,183 k-points, spin-polarised): 46 s on 16 vCPUs (Intel Xeon).", "r²SCAN single point with electric field gradients on a coarser k-mesh as a check (18 atoms, 600 k-points, spin-polarised): 3.9 min on 4 vCPUs (Intel Xeon).", "r²SCAN single point (18 atoms, 600 k-points, spin-polarised): 25 s on 16 vCPUs (AMD EPYC).", "Together these used 34 vCPU-minutes."]}}